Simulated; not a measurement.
{"formula": "Sm3Co4Sn13", "space_group": "Pm-3n", "property": "electric field gradients and quadrupole couplings", "method": {"name": "r²SCAN", "program": "our DFT code", "known_error": "In our tests on 74 crystals, 83 quadrupole couplings of various elements lay typically 10% from the measured ones, and within 25% four times in five, though small ones can be far off."}, "notes": ["The gradients are for atoms at rest. Vzz is the tensor's principal value of largest size. A coupling is the size of eQVzz/h, for the isotope's tabulated quadrupole moment Q (Stone, IAEA, INDC(NDS)-0833, 2021). A site's number counts its element's sites in the structure's order.", "Spin–orbit coupling is left out, which can move the gradients at and beside Sn. In our tests it moved some heavy elements' by next to nothing, and Bi's in Bi₂Se₃ by over half.", "In our tests on five metals of lanthanides with 4f in the core, each relaxed in both codes, our DFT code's and VASP's gradients at atoms other than the lanthanide and Pt differed by up to a quarter, and small ones and their asymmetries by more.", "Any hyperfine field from the 4f moments of Sm is left out.", "The remaining notes are on the crystal's structure and ground state.", "Sm is calculated as trivalent, with its 4f electrons held in the core, so their moment and levels are left out. Its PAW file is pslibrary's, regenerated with an added f projector that was set by agreement with VASP.", "r²SCAN puts the magnetic metals Cr, Fe and Co too low in energy beside many of their compounds, so one that has been made can seem unstable, most of all where that element is among its competing phases. r²SCAN puts grey tin, the reference for Sn, about 0.1 eV per atom too far below white tin, the metal (against the real difference in Mehl et al., arXiv:2010.07168). So a metal's formation energy can be about 0.1 eV too high for each Sn atom, as our fit to measured intermetallics also finds, with a wide scatter. That changes its energy above the hull only where elemental Sn is a competing phase.", "The ground state's values with spin–orbit coupling are our DFT code's without it, plus the changes that VASP finds in r²SCAN, since our DFT code can't add it with our PAW files that hold 4f electrons in the core."], "caution": "Some of these results are doubtful; see the notes after them.", "values": {"sites": {"Sm": {"Vzz_1e21_V_per_m2": null}, "Co": {"Vzz_1e21_V_per_m2": 1.23, "asymmetry": 0.0, "Vzz_axis": "along ⟨111⟩", "isotope": "59Co", "quadrupole_coupling_size_MHz": 12.5, "highest_NQR_line_MHz": 2.67}, "Sn1": {"Vzz_1e21_V_per_m2": 0.0}, "Sn2": {"Vzz_1e21_V_per_m2": 20.5, "asymmetry": 0.59}}}, "structure": {"cell": {"a": 9.538}, "sites": [["Sm", "6c", 0.25, 0, 0.5], ["Co", "8e", 0.25, 0.25, 0.25], ["Sn", "2a", 0, 0, 0], ["Sn", "24k", 0, 0.1579, 0.303]], "relaxed_in": "r²SCAN", "starting_structure": "a calculated one from the Materials Project"}, "ground_state": {"method": "r²SCAN", "program": "our DFT code", "energy_above_hull_meV_per_atom": 37, "magnetic_order_without_4f_moments": "none"}, "notes_on_the_results": {"notes": ["In 10²¹ V/m², Vzz comes out as +9.72 (asymmetry 0.00) at Sm. That isn't given as a value, since the 4f electrons are frozen as a round shell, which leaves out their own gradient.", "Among the atoms of Co, Vzz lies along 4 different directions.", "By Löwdin's projections, Co's d orbitals hold 8.08 electrons, and dxy + dx²−y² − (dxz + dyz)/2 − dz² is +0.05, with z along the axis of Vzz. These counts move charge from anions to cations, so they compare only between sites with like neighbours, and to about 0.03 electron. A positive imbalance makes Vzz more positive, but uneven p orbitals, which aren't counted, often outweigh it.", "At Sn2, a coarser mesh of k-points may change the gradient by up to a quarter, or by 0.04 × 10²¹ V/m² where it is small."]}, "run_times": {"this_property": ["Our DFT code, r²SCAN single point with electric field gradients, 2 runs (40 atoms): 22 s (54 k-points) and 32 s (128 k-points) on 16 vCPUs (Intel Xeon).", "Our DFT code, r²SCAN single point (40 atoms, 108 k-points): 47 s on 16 vCPUs (Intel Xeon).", "Together these used 27 vCPU-minutes."]}}